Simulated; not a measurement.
{"formula": "Sr3Ce2ThN6", "space_group": "C2/m", "property": "band gap", "method": {"name": "HSE06, without phonons or spin–orbit coupling, but for the values that name the coupling", "program": "dft", "known_error": "In our three tests on gaps that end in an empty f level, HSE06 without spin–orbit coupling lay 0 to 1.1 eV above the measured optical gap."}, "notes": ["The change that spin–orbit coupling makes to the gap is from HSE06 made self-consistent with it.", "Coordinates of k are in the reciprocal axes of the conventional cell."], "values": {"band_gap_eV": 2.03, "gap_type": "direct", "valence_top_at": "zone-boundary point k = (0.5, 0.5, −0.5)", "conduction_bottom_at": "zone-boundary point k = (0.5, 0.5, −0.5)", "least_direct_gap_eV": 2.03, "band_gap_with_spin_orbit_eV": 1.85, "least_direct_gap_with_spin_orbit_eV": 1.85}, "structure": {"cell": {"a": 6.353, "b": 11.003, "c": 6.381, "beta": 109.37}, "sites": [["Sr", "2a", 0, 0, 0], ["Sr", "4g", 0, 0.3313, 0], ["Ce", "4h", 0, 0.1664, 0.5], ["Th", "2d", 0, 0.5, 0.5], ["N", "4i", 0.2316, 0, 0.7084], ["N", "8j", 0.2383, 0.3312, 0.7084]], "relaxed_in": "r²SCAN", "starting_structure": "a calculated one from the Alexandria database"}, "ground_state": {"method": "r²SCAN", "program": "dft", "energy_above_hull_meV_per_atom": 3, "band_gap_eV": 1.39, "band_gap_with_spin_orbit_eV": 1.19, "magnetic_order": "none"}, "run_times": {"this_property": ["HSE06 single point with band energies, 2 runs (12 atoms): 48 s (3×3×3 k-mesh, bands at 3 k-points) and 3.2 min (84 k-points, bands at 7 k-points) on 16 vCPUs (AMD EPYC).", "HSE06+SOC single point with band energies (12 atoms, 3×3×3 k-mesh, bands at 3 k-points): 4.9 min on 16 vCPUs (AMD EPYC).", "Together these used 2.4 vCPU-hours."]}}